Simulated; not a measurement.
{"formula": "Ge2P2S6", "space_group": "Pc", "property": "Seebeck coefficient against doping and temperature", "of": {"carriers": "holes"}, "method": {"name": "Boltzmann equation at a constant relaxation time, on HSE06's bands with spin–orbit coupling, as our own script fitted them to its levels and r²SCAN's", "program": "The DFT code and BoltzTraP2 26.3.1", "known_error": "In our only tests with gaps over 1 eV in r²SCAN, on three oxides and TiCoSb, whose gaps reach 2.2 eV, it fell short of all 14 measured coefficients, typically by a third. Our checks add no k-points between the lines that a note describes, so a value can occasionally be off by several times what they show, above all where many bands cross near an edge, as in a supercell."}, "notes": ["Each mass is that of one parabolic band with as many holes and the same conductivity or Seebeck coefficient.", "The values without an axis are for grains of all orientations side by side. In so low a symmetry the axes are the conductivity's principal ones, which are found anew at each doping and temperature.", "While one sign of carrier conducts, the coefficient depends on how the relaxation time changes with energy, and not on its length. The second set of values has scattering in proportion to the density of states, which in doped crystals missed measurements by more, nearly always falling short, and sometimes had the wrong sign.", "The highest power factor is sought among the dopings of 10¹⁷ to 10²¹ per cm³ that give the coefficient the carriers' own sign, and leave the Fermi level within 0.5 eV of the gap.", "Doping only moves the Fermi level in the static crystal's bands, which is crude at 10²¹ per cm³. Phonon drag and polarons are left out, and whether the crystal can be so doped or so heated isn't calculated.", "The remaining notes are on the crystal's structure and ground state.", "The gap in r²SCAN+rVV10 is typically 20 to 30% too narrow, by our tests."], "structure": {"cell": {"a": 6.398, "b": 7.442, "c": 11.456, "beta": 123.29}, "sites": [["Ge", "2a", 0, 0.0947, 0], ["Ge", "2a", 0.4294, 0.3554, 0.4645], ["P", "2a", 0.8321, 0.1365, 0.2346], ["P", "2a", 0.8292, 0.3556, 0.3659], ["S", "2a", 0.0524, 0.4567, 0.8591], ["S", "2a", 0.2018, 0.0715, 0.3388], ["S", "2a", 0.4757, 0.4519, 0.276], ["S", "2a", 0.649, 0.0689, 0.7574], ["S", "2a", 0.6759, 0.2262, 0.0384], ["S", "2a", 0.9667, 0.2328, 0.5529]], "relaxed_in": "r²SCAN+rVV10", "starting_structure": "a guess, made by putting other elements into another crystal's structure, and relaxing or resizing it with learned potentials"}, "values": {"net_doping_per_cm3": [1e+18, 1e+19, 1e+20, 1e+21], "seebeck_coefficient_microvolt_per_K": {"300 K": [586, 389, 209, 91], "600 K": [703, 505, 311, 134], "900 K": [747, 549, 352, 158]}, "seebeck_coefficient_with_scattering_by_density_of_states_microvolt_per_K": {"300 K": [508, 311, 126, 46], "600 K": [619, 422, 230, 88], "900 K": [685, 487, 291, 118]}, "seebeck_coefficient_by_axis_microvolt_per_K": {"best conducting": {"300 K": [589, 392, 212, 93], "600 K": [704, 506, 311, 131], "900 K": [743, 544, 347, 150]}, "second": {"300 K": [560, 363, 181, 65], "600 K": [677, 479, 287, 151], "900 K": [740, 542, 346, 177]}, "third": {"300 K": [629, 432, 251, 108], "600 K": [734, 536, 340, 127], "900 K": [769, 571, 373, 166]}}, "conductivity_over_relaxation_time_1e18_per_ohm_m_s": {"300 K": [0.018, 0.18, 1.7, 13], "600 K": [0.014, 0.14, 1.3, 12], "900 K": [0.011, 0.11, 1.1, 9.8]}, "conductivity_over_relaxation_time_by_axis_1e18_per_ohm_m_s": {"best conducting": {"300 K": [0.031, 0.31, 3.0, 25], "600 K": [0.025, 0.25, 2.4, 21], "900 K": [0.02, 0.2, 2.0, 18]}, "second": {"300 K": [0.015, 0.15, 1.3, 7.2], "600 K": [0.0093, 0.092, 0.88, 6.8], "900 K": [0.007, 0.07, 0.68, 6.1]}, "third": {"300 K": [0.0065, 0.065, 0.66, 7.0], "600 K": [0.0071, 0.071, 0.71, 6.4], "900 K": [0.0066, 0.066, 0.65, 5.7]}}, "fermi_level_below_the_valence_band_top_eV": {"300 K": [-0.11, -0.05, 0.02, 0.13], "600 K": [-0.29, -0.17, -0.05, 0.11], "900 K": [-0.49, -0.32, -0.13, 0.07]}, "conductivity_mass_in_electron_masses": {"300 K": [1.6, 1.6, 1.7, 2.2], "600 K": [2.0, 2.0, 2.1, 2.4], "900 K": [2.5, 2.5, 2.5, 2.9]}, "seebeck_mass_in_electron_masses": {"300 K": [2.0, 2.1, 2.2, 3.2], "600 K": [2.5, 2.5, 2.6, 2.6], "900 K": [2.4, 2.4, 2.4, 2.2]}, "highest_power_factor_over_relaxation_time_1e10_W_per_m_K2_s": {"300 K": 11, "600 K": 22, "900 K": 25}, "doping_at_that_power_factor_per_cm3": {"300 K": 7e+20, "600 K": 7e+20, "900 K": 7e+20}, "seebeck_coefficient_at_that_power_factor_microvolt_per_K": {"300 K": 105, "600 K": 165, "900 K": 184}, "gap_of_these_bands_eV": 2.88}, "ground_state": {"method": "r²SCAN+rVV10", "program": "dft", "energy_above_hull_meV_per_atom": 19, "magnetic_order": "none"}, "notes_on_the_results": {"notes": ["The bands are r²SCAN's, corrected by a fit to HSE06's own levels at 36 k-points. Near the edges the fit misses a point that is left out of it by about 3 meV, on average.", "The bands have a gap of 2.88 eV, against a gap of 2.37 eV in r²SCAN with spin–orbit coupling.", "Within 0.3 eV of their top, the valence bands have maxima at the zone-boundary point k = (0.5, 0, 0) (one valley), at the zone-boundary point k = (0.5, 0, −0.5) (one valley, in one spin–orbit branch, 0.11 eV lower) and at a point near k = (0.18, 0.5, −0.06) (2 valleys, 0.22 eV lower). Here k is in the reciprocal axes of the conventional cell. Valleys with a barrier of under 15 meV between them count as one. Where the coupling parts the spins, a valley that is named for a point may lie beside it. Where two bands cross, the interpolation can make the crossing look like a valley.", "The sums count the calculated bands' states within 1.2 eV of the band edges, with BoltzTraP2's limit on the Fermi function's argument (fd._FD_XMAX) set to 60. For the second set, our script finds the mean squared velocity at each energy in bins of 0.005 meV, on up to eight randomly shifted k-meshes.", "BoltzTraP2 interpolated the bands from 653 k-points that symmetry leaves distinct, and misses further points near the edges by about 1 meV. The crystal's lattice planes lie up to 9.6 Å apart, so each k-point near a band edge was put on a line of 12 across the zone, at right angles to those planes. As a check, the sums were repeated with lines of half as many, and with a Fourier series that is smoother from one line to the next, each time with other random shifts. That changes the given tables of Seebeck coefficients and conductivities by 1% or less, with a coefficient's size taken as at least 86 μV/K and at most 500."]}, "run_times": {"this_property": ["r²SCAN single point (20 atoms, 24 k-points): 17 s on 4 vCPUs (AMD EPYC).", "r²SCAN single point (20 atoms, 90 k-points): 13 s on 16 vCPUs (AMD EPYC).", "r²SCAN single point with band energies, 2 runs (20 atoms, 24 k-points): 14 s (bands at 33 k-points) and 28 s (bands at 75 k-points) on 16 vCPUs (AMD EPYC).", "r²SCAN single point with band energies (20 atoms, 24 k-points, bands at 9 k-points): 22 s on 4 vCPUs (AMD EPYC).", "r²SCAN+SOC single point with band energies, 7 runs (20 atoms, 24 k-points): from 10 s (bands at 5 k-points) to 3.5 min (bands at 71 k-points) on 16 vCPUs, summing to 8.6 min.", "Gaussian-process model of a hybrid's correction to the bands, 3 runs: 2 to 3 s each on 4 vCPUs (AMD EPYC), summing to 7 s.", "HSE06+SOC single point with band energies, 3 runs (20 atoms, 12 k-points, light settings): from 3.6 min (bands at 9 k-points) to 4.5 min (bands at 12 k-points) on 32 vCPUs (Intel Xeon), summing to 12 min.", "r²SCAN+SOC single point with band energies, 5 runs (20 atoms, 24 k-points): from 1.9 min (bands at 82 k-points) to 5.4 min (bands at 83 k-points) on 16 vCPUs (Intel Xeon), summing to 17 min.", "BoltzTraP2, band interpolation and Boltzmann transport, 3 runs (20 atoms, 32 bands): from 19 s to 33 s (both of those: 653 irreducible k-points) on 4 vCPUs (AMD EPYC), summing to 82 s.", "BoltzTraP2, band interpolation and search for valleys (20 atoms, 32 bands, 248 irreducible k-points): 4 s on 4 vCPUs (AMD EPYC).", "Together these used 14 vCPU-hours."]}}